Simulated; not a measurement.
{"formula": "Fr2RbZrOF5", "space_group": "I4mm", "property": "electric field gradients and quadrupole couplings", "method": {"name": "r²SCAN", "program": "dft", "known_error": "In our tests on 74 crystals, 83 quadrupole couplings of various elements lay typically 10% from the measured ones, and within 25% four times in five, though small ones can be far off."}, "notes": ["The gradients are for atoms at rest. Vzz is the tensor's principal value of largest size. A coupling is the size of eQVzz/h, for the isotope's tabulated quadrupole moment Q (Stone, IAEA, INDC(NDS)-0833, 2021). A site's number counts its element's sites in the structure's order.", "We haven't compared a gradient at Fr with measurement, so the known error doesn't cover it.", "The values leave out spin–orbit coupling.", "The remaining notes are on the crystal's structure and ground state.", "Nearly all the compounds of Fr from which the hull is built are copies of like elements' compounds, so a missing competing phase is likelier than usual.", "The gap of a halide in r²SCAN is typically 25 to 35% too narrow, by our tests."], "caution": "Some of these results are doubtful; see the notes after them.", "values": {"sites": {"Fr": {"Vzz_1e21_V_per_m2": 9.24, "asymmetry": 0.91}, "Rb": {"Vzz_1e21_V_per_m2": -2.38, "asymmetry": 0.0, "Vzz_axis": "along c (along its bonds to F and O)", "isotope": "87Rb", "quadrupole_coupling_size_MHz": 7.69, "highest_NQR_line_MHz": 3.85}, "Zr": {"Vzz_1e21_V_per_m2": -10.7, "asymmetry": 0.0, "isotope": "91Zr", "quadrupole_coupling_size_MHz": 45.4, "highest_NQR_line_MHz": 13.6}, "O": {"Vzz_1e21_V_per_m2": -4.79, "asymmetry": 0.0, "isotope": "17O", "quadrupole_coupling_size_MHz": 2.96, "highest_NQR_line_MHz": 0.889}, "F1": {"Vzz_1e21_V_per_m2": 1.11, "asymmetry": 0.0}, "F2": {"Vzz_1e21_V_per_m2": -2.16, "asymmetry": 0.96}}}, "structure": {"cell": {"a": 6.741, "c": 9.611}, "sites": [["Fr", "4b", 0, 0.5, 0], ["Rb", "2a", 0, 0, 0.244], ["Zr", "2a", 0, 0, 0.7612], ["O", "2a", 0, 0, 0.9551], ["F", "2a", 0, 0, 0.5308], ["F", "8c", 0.216, 0.216, 0.7368]], "relaxed_in": "r²SCAN", "starting_structure": "a guess, made by putting other elements into another crystal's structure, with its cell estimated from like compounds, by learned potentials and a fit to DFT's volumes"}, "ground_state": {"method": "r²SCAN", "program": "dft", "energy_above_hull_meV_per_atom": 0, "magnetic_order": "none"}, "notes_on_the_results": {"notes": ["Where the asymmetry is near 1, Vzz's sign and axis say little."]}, "run_times": {"this_property": ["r²SCAN single point with electric field gradients (10 atoms, 200 k-points): 33 s on 4 vCPUs (Intel Xeon)."]}}